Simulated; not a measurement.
{"formula": "Mg2Pd4Pt2B", "space_group": "I4/mmm", "property": "orbital make-up of the electronic states", "method": {"name": "r²SCAN, with Löwdin's projections of the states", "program": "our DFT code", "known_error": "In our tests on 61 crystals, our DFT code and VASP agreed within 0.05 eV on a centre and 1 point on a share nine times in ten, but another choice of orbitals often changes a share by 10 to 60% of itself, and typically moves a centre by 0.1 eV, or by 0.3 for an early metal's d and 0.7 for a metal's p."}, "notes": ["Our DFT code projects the states on free atoms' orbitals, made orthogonal by Löwdin's method, and our own script averages over energy, so counts and shares are approximate.", "A shell's centre is the mean energy of the middle 80% of its filled states, over all its element's atoms, and its marks are the means around their 10% and 90% points. Its count includes its share of the bonds, so a formally empty shell has one too.", "Energies are from the Fermi level, and states are counted down to −12 eV, or −17 for B 2p. A shell may have gaps between its marks, so its centre is a mean and needn't be a level. Weight in a distant band can pull a mark far out, and the centre too.", "Densities of states are of both spins, and are converged to about 5%, except beside narrow peaks and in dips. Those at the Fermi level are averaged over about 0.1 eV, so beside a steep edge they take in its tail.", "The rest of the states lies in shells that aren't named, such as most elements' outer s, or in no orbital, as between the atoms. Most metals' empty p shells aren't projected on, so their neighbours' counts and shares take in part of that weight.", "These states are calculated without spin–orbit coupling, which would split Pt 5d."], "values": {"filled_shells": {"Pd 4d": {"electrons_per_atom": 9.4, "centre_eV": -2.78, "lower_mark_eV": -4.9, "upper_mark_eV": -0.9}, "Pt 5d": {"electrons_per_atom": 9.1, "centre_eV": -3.02, "lower_mark_eV": -5.2, "upper_mark_eV": -0.9}, "B 2p": {"electrons_per_atom": 2.4, "centre_eV": -5.1, "lower_mark_eV": -6.7, "upper_mark_eV": -1.3}}, "states_at_the_fermi_level_per_eV_per_atom": 0.36, "mean_states_per_eV_per_atom_in_ranges_from_the_fermi_level": {"−1.5 to 0 eV": 0.91, "−0.3 to 0 eV": 0.64, "0 to 0.3 eV": 0.21, "0 to 1.5 eV": 0.2}, "shares_at_the_fermi_level_percent": {"Pd 4d": 36, "Pt 5d": 28, "B 2p": 6, "the rest": 30}, "states_at_the_fermi_level_per_eV_per_atom_of_its_element": {"Pd 4d": 0.29, "Pt 5d": 0.44, "B 2p": 0.2}}, "structure": {"cell": {"a": 5.733, "c": 7.978}, "sites": [["Mg", "4d", 0, 0.5, 0.25], ["Pd", "8h", 0.257, 0.257, 0], ["Pt", "4e", 0, 0, 0.2569], ["B", "2a", 0, 0, 0]], "relaxed_in": "r²SCAN", "starting_structure": "a calculated one from the Alexandria database"}, "ground_state": {"method": "r²SCAN", "program": "our DFT code", "energy_above_hull_meV_per_atom": 0, "magnetic_order": "none"}, "notes_on_the_results": {"notes": ["Within 1.5 eV of the Fermi level the density of states, per eV and atom and averaged over about 0.1 eV, is highest (2.01) at the lower end of that range. Within 1.5 eV of the Fermi level it is lowest (0.084) at +0.65 eV."]}, "run_times": {"this_property": ["Our DFT code, r²SCAN single point with density of states (9 atoms, 9×9×9 k-mesh, 16×16×16 k-mesh for the density of states): 23 s on 16 vCPUs (AMD EPYC)."]}}